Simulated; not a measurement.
{"series": "F_ad in monolayer WSe₂", "what_changes": "the biaxial strain", "about": "These values are gathered from the members' own records, and the series may have further members that aren't given here. A pair of members is compared in the methods that have both. The methods disagree on it if two put it in opposite orders, each by more than any stated margin, and it's otherwise too close to tell if one is within that margin. Signs are counted likewise. A percentage is null where the mean size is within the margin. Agreement between methods doesn't show that they're right.", "quantities": [{"quantity": "the neutral defect's formation energy, with every element from its own phase, in eV", "methods_and_checks": ["Plane-wave DFT, of single defects or pairs in free-standing monolayers, in cells of 72 to 252 sites at Γ, with no spin–orbit coupling. Each charge's lowest shape and spin was searched for, and charged cells are corrected to a lone defect. HSE06, r²SCAN+rVV10 and rev-vdW-DF2 are relaxed on their own lattices. The screened hybrid, whose exact exchange follows the sheet's screening, is a single point on HSE06's structure. X_Y is X on a site of Y, v a vacancy, ad an adatom and i an interstitial. The levels missed their lab check, by about 15% of the gap against 12 that were measured on substrates, and ordered those no better than chance. HSE06's type of doping was right in 24 of 26 cases. No formation energy was checked against a measurement."], "members": [{"member": "-2%", "note": "In rev-vdW-DF2 a carrier spreads over the cell, unlike in HSE06.", "HSE06": -0.39, "r²SCAN+rVV10": -0.66, "rev-vdW-DF2": -0.8}, {"member": "0%", "HSE06": -0.4, "r²SCAN+rVV10": -0.67, "rev-vdW-DF2": -0.74}, {"member": "+2%", "HSE06": -0.43, "r²SCAN+rVV10": -0.69, "rev-vdW-DF2": -0.74}, {"member": "+4%", "HSE06": -0.47, "r²SCAN+rVV10": -0.72, "rev-vdW-DF2": -0.77}], "agreement": {"margin": 0.1, "all methods": {"on_each_member's_sign": {"agree": 4, "disagree": 0}, "on_each_pair's_order": {"agree": 0, "disagree": 0, "too_close_to_tell": 6}}, "r²SCAN+rVV10 against HSE06": {"on_each_member's_sign": {"agree": 4, "disagree": 0}, "on_each_pair's_order": {"agree": 0, "disagree": 0, "too_close_to_tell": 6}, "mean_difference": -0.263, "mean_absolute_difference_as_percent_of_the_mean_size": 62.1, "mean_absolute_difference_in_changes_between_members_as_percent_of_their_mean_size": null}, "rev-vdW-DF2 against HSE06": {"on_each_member's_sign": {"agree": 4, "disagree": 0}, "on_each_pair's_order": {"agree": 0, "disagree": 0, "too_close_to_tell": 6}, "mean_difference": -0.34, "mean_absolute_difference_as_percent_of_the_mean_size": 80.5, "mean_absolute_difference_in_changes_between_members_as_percent_of_their_mean_size": null}}}, {"quantity": "the (+1/0) level, in eV above the middle of each method's own gap", "methods_and_checks": ["Plane-wave DFT, of single defects or pairs in free-standing monolayers, in cells of 72 to 252 sites at Γ, with no spin–orbit coupling. Each charge's lowest shape and spin was searched for, and charged cells are corrected to a lone defect. HSE06, r²SCAN+rVV10 and rev-vdW-DF2 are relaxed on their own lattices. The screened hybrid, whose exact exchange follows the sheet's screening, is a single point on HSE06's structure. X_Y is X on a site of Y, v a vacancy, ad an adatom and i an interstitial. The levels missed their lab check, by about 15% of the gap against 12 that were measured on substrates, and ordered those no better than chance. HSE06's type of doping was right in 24 of 26 cases. No formation energy was checked against a measurement."], "members": [{"member": "-2%", "note": "HSE06's gap is 2.15 eV. In rev-vdW-DF2 a carrier spreads over the cell, unlike in HSE06.", "HSE06": -1.03, "screened hybrid": -1.09, "r²SCAN+rVV10": -1.07, "rev-vdW-DF2": -1.14}, {"member": "0%", "note": "HSE06's gap is 2.08 eV.", "HSE06": -0.86, "screened hybrid": -0.91, "r²SCAN+rVV10": -0.89, "rev-vdW-DF2": -0.96}, {"member": "+2%", "note": "HSE06's gap is 1.79 eV.", "HSE06": -0.55, "screened hybrid": -0.62, "r²SCAN+rVV10": -0.6, "rev-vdW-DF2": -0.67}, {"member": "+4%", "note": "HSE06's gap is 1.49 eV. At the charge +1 the same atoms were 0.2 eV lower as another defect, in r²SCAN+rVV10's rough search, which isn't counted.", "HSE06": -0.29, "screened hybrid": -0.37, "r²SCAN+rVV10": -0.4, "rev-vdW-DF2": -0.45}], "agreement": {"margin": 0.1, "all methods": {"on_each_member's_sign": {"agree": 4, "disagree": 0}, "on_each_pair's_order": {"agree": 6, "disagree": 0}}, "screened hybrid against HSE06": {"on_each_member's_sign": {"agree": 4, "disagree": 0}, "on_each_pair's_order": {"agree": 6, "disagree": 0}, "mean_difference": -0.065, "mean_absolute_difference_as_percent_of_the_mean_size": 9.5, "mean_absolute_difference_in_changes_between_members_as_percent_of_their_mean_size": 4.0}, "r²SCAN+rVV10 against HSE06": {"on_each_member's_sign": {"agree": 4, "disagree": 0}, "on_each_pair's_order": {"agree": 6, "disagree": 0}, "mean_difference": -0.0575, "mean_absolute_difference_as_percent_of_the_mean_size": 8.4, "mean_absolute_difference_in_changes_between_members_as_percent_of_their_mean_size": 9.9}, "rev-vdW-DF2 against HSE06": {"on_each_member's_sign": {"agree": 4, "disagree": 0}, "on_each_pair's_order": {"agree": 6, "disagree": 0}, "mean_difference": -0.122, "mean_absolute_difference_as_percent_of_the_mean_size": 17.9, "mean_absolute_difference_in_changes_between_members_as_percent_of_their_mean_size": 7.5}}}, {"quantity": "the (0/-1) level, in eV above the middle of each method's own gap", "methods_and_checks": ["Plane-wave DFT, of single defects or pairs in free-standing monolayers, in cells of 72 to 252 sites at Γ, with no spin–orbit coupling. Each charge's lowest shape and spin was searched for, and charged cells are corrected to a lone defect. HSE06, r²SCAN+rVV10 and rev-vdW-DF2 are relaxed on their own lattices. The screened hybrid, whose exact exchange follows the sheet's screening, is a single point on HSE06's structure. X_Y is X on a site of Y, v a vacancy, ad an adatom and i an interstitial. The levels missed their lab check, by about 15% of the gap against 12 that were measured on substrates, and ordered those no better than chance. HSE06's type of doping was right in 24 of 26 cases. No formation energy was checked against a measurement."], "members": [{"member": "-2%", "note": "HSE06's gap is 2.15 eV. In rev-vdW-DF2 a carrier spreads over the cell, unlike in HSE06.", "HSE06": -0.41, "screened hybrid": -0.4, "r²SCAN+rVV10": -0.38, "rev-vdW-DF2": -0.34}, {"member": "0%", "note": "HSE06's gap is 2.08 eV.", "HSE06": -0.31, "screened hybrid": -0.3, "r²SCAN+rVV10": -0.29, "rev-vdW-DF2": -0.37}, {"member": "+2%", "note": "HSE06's gap is 1.79 eV.", "HSE06": -0.09, "screened hybrid": -0.09, "r²SCAN+rVV10": -0.09, "rev-vdW-DF2": -0.19}, {"member": "+4%", "note": "HSE06's gap is 1.49 eV.", "HSE06": 0.09, "screened hybrid": 0.07, "r²SCAN+rVV10": 0.03, "rev-vdW-DF2": -0.05}], "agreement": {"margin": 0.1, "all methods": {"on_each_member's_sign": {"agree": 2, "disagree": 0, "too_close_to_tell": 2}, "on_each_pair's_order": {"agree": 5, "disagree": 0, "too_close_to_tell": 1}}, "screened hybrid against HSE06": {"on_each_member's_sign": {"agree": 2, "disagree": 0, "too_close_to_tell": 2}, "on_each_pair's_order": {"agree": 5, "disagree": 0, "too_close_to_tell": 1}, "mean_difference": 0.0, "mean_absolute_difference_as_percent_of_the_mean_size": 4.4, "mean_absolute_difference_in_changes_between_members_as_percent_of_their_mean_size": 5.8}, "r²SCAN+rVV10 against HSE06": {"on_each_member's_sign": {"agree": 2, "disagree": 0, "too_close_to_tell": 2}, "on_each_pair's_order": {"agree": 5, "disagree": 0, "too_close_to_tell": 1}, "mean_difference": -0.0025, "mean_absolute_difference_as_percent_of_the_mean_size": 12.2, "mean_absolute_difference_in_changes_between_members_as_percent_of_their_mean_size": 16.9}, "rev-vdW-DF2 against HSE06": {"on_each_member's_sign": {"agree": 2, "disagree": 0, "too_close_to_tell": 2}, "on_each_pair's_order": {"agree": 5, "disagree": 0, "too_close_to_tell": 1}, "mean_difference": -0.0575, "mean_absolute_difference_as_percent_of_the_mean_size": 41.1, "mean_absolute_difference_in_changes_between_members_as_percent_of_their_mean_size": 39.0}}}]}